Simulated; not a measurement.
{"formula": "SrScAu", "space_group": "P4/nmm", "property": "plasma frequency and Fermi velocity", "method": {"name": "r²SCAN", "program": "The DFT code and BoltzTraP2 26.3.1", "known_error": "In our tests on 28 metals, its plasma frequencies missed the measured ones by 13% in the median and were mostly too high, most of all in the magnets Fe and FeSn, at 1.7 and 2.6 times the measured."}, "notes": ["BoltzTraP2 interpolated the bands from 126 irreducible k-points. The sums over the Fermi surface are at 300 K, without spin–orbit coupling. The plasma frequency is Drude's, unscreened. All electrons are taken to have one mean free path λ, which isn't calculated. Correlations that make electrons heavier are left out.", "These are the figures of the magnetic order that is given, and can change much with that order."], "caution": "The crystal's structure or ground state is in some doubt; see the notes after the results.", "structure": {"origin_choice": 2, "cell": {"a": 4.734, "c": 7.656}, "sites": [["Sr", "2c", 0.25, 0.25, 0.3637], ["Sc", "2a", 0.75, 0.25, 0], ["Au", "2c", 0.25, 0.25, 0.8053]], "relaxed_in": "r²SCAN", "starting_structure": "a calculated one from the Alexandria database"}, "values": {"plasma_frequency_eV": 2.57, "rms_fermi_velocity_1e5_m_per_s": 2.49, "resistivity_times_mean_free_path_1e-16_ohm_m2": 21.4, "lowest_plasma_frequency_eV": 1.72, "highest_plasma_frequency_eV": 2.9, "resistivity_times_mean_free_path_along_best_axis_1e-16_ohm_m2": 16.8, "resistivity_times_mean_free_path_along_worst_axis_1e-16_ohm_m2": 47.8, "spin_polarisation_of_current_percent": -14}, "ground_state": {"method": "r²SCAN", "program": "dft", "energy_above_hull_meV_per_atom": 67, "magnetic_order": "ferromagnetic", "kind_of_order_is_decided_in_this_method": false}, "notes_on_the_results": {"notes": ["The plasma frequency is 2.90 eV in the ab plane and 1.72 along c, with a root mean square of 2.57.", "The resistivity times λ is 16.8 × 10⁻¹⁶ Ω m² in the ab plane and 47.8 along c, with a harmonic mean of 21.4.", "The mean plasma frequency is 1.68 eV for the majority spin and 1.94 eV for the minority spin, which add in squares. In these sums the two spins have 0.45 and 0.72 states per eV and atom, with root-mean-square velocities of 2.63 and 2.39 × 10⁵ m/s. With one relaxation time, the current's spin polarisation is 14%, in favour of the minority spin.", "The remaining notes are on the crystal's structure and ground state.", "The magnetic order is undecided, since the lowest states are too close to rank with confidence. DFT often gives a metal weak moments that the real one lacks, so this one's may not be real.", "Spin–orbit coupling takes the ground state's largest spin moment from 0.17 to 0.11 μB."]}, "run_times": {"this_property": ["r²SCAN single point with band energies, 3 runs (6 atoms, 512 k-points, spin-polarised): from 11 s (bands at 50 k-points) to 16 s (bands at 126 k-points) on 16 vCPUs (AMD EPYC), summing to 42 s.", "BoltzTraP2, band interpolation and Boltzmann transport, 2 runs (6 atoms, 8 bands): 4 s (50 irreducible k-points) and 4 s (126 irreducible k-points) on 4 vCPUs (AMD EPYC).", "Together these used 12 vCPU-minutes."]}}